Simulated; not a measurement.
{"formula": "InAlP2", "space_group": "I-42d", "property": "relaxed structure and ground state", "method": {"name": "PBEsol", "program": "VASP 6.6.1", "in_general": "The crystal is relaxed with density functional theory in VASP, a plane-wave PAW code, using PBEsol, a GGA functional, with spin. DFT starts from a learned potential's guess (PET-MAD or PET-OMat) where that lies near the starting structure, and from the starting structure too where the guess goes far. A few collinear magnetic orders are tried wherever a moment survives, and the relaxation keeps the starting symmetry unless such an order lowers it. All this is at 0 K, for perfectly ordered crystals, without zero-point energy, spin–orbit coupling, a Hubbard U or long-range dispersion forces. VASP gives the energies, forces and stresses, and our own optimiser moves the atoms and the cell, with the stress corrected for the finite cutoff.", "caveats": ["The real crystal is zinc blende with In and Al at random. This is an ordered model of it, of the chalcopyrite type."]}, "structure": {"cell": {"a": 5.668, "c": 11.304}, "sites": [["In", "4a", 0, 0, 0], ["Al", "4b", 0, 0, 0.5], ["P", "8d", 0.2762, 0.25, 0.125]], "relaxed_in": "PBEsol", "starting_structure": "a calculated one from the Alexandria database", "before_relaxation": {"space_group": "I-42d", "cell": {"a": 5.725, "c": 11.394}, "sites": [["In", "4a", 0, 0, 0], ["Al", "4b", 0, 0, 0.5], ["P", "8d", 0.2781, 0.25, 0.125]]}}, "values": {"volume_Å3_per_atom": 22.7, "density_g_per_cm3": 3.73, "formation_energy_eV_per_atom": -0.393, "band_gap_eV": 1.57, "least_direct_gap_eV": 1.57, "magnetic_order": "none"}, "notes_on_the_results": {"notes": ["Relaxed InAlP₂: space group I-42d, 8 atoms in the primitive cell, 22.70 Å³ per atom, 3.73 g/cm³", "Neighbours: In has 4 P at 2.54 Å [InP₄ tetrahedron]. Al has 4 P at 2.37 Å [AlP₄ tetrahedron]. P has 2 Al at 2.37 Å and 2 In at 2.54 Å.", "Formation energy: −0.393 eV per atom, from tetragonal In (space group I4/mmm), fcc Al (space group Fm-3m) and black P (space group Cmce; measured enthalpies usually start from red P or else from white P, which lies higher).", "Magnetism: no moments survive from a start with parallel spins.", "Band gap (PBEsol): 1.57 eV, direct, at Γ."]}, "run_times": {"this_calculation": ["The learned potential PET-MAD, first guess at the structure, which DFT may not use (8 atoms): 18 s on 4 vCPUs (Intel Xeon).", "VASP, PBEsol single point, 2 runs (8 atoms): 19 s (32 k-points, spin-polarised, light settings) and 25 s (147 k-points) on 16 vCPUs (Intel Xeon).", "The learned potential PET-OMat, finite-difference Hessian to precondition DFT's relaxation (8 atoms): 7 s on 4 vCPUs (AMD EPYC).", "VASP, PBEsol relaxation (8 atoms, 32 k-points, 3 steps): 31 s on 16 vCPUs (Intel Xeon).", "VASP, PBEsol single point with band energies (8 atoms, 75 k-points, bands at 49 k-points): 39 s on 16 vCPUs (Intel Xeon).", "Together these used 32 vCPU-minutes."]}}